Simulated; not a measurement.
{"formula": "CdGa2S4", "space_group": "I-4", "property": "relaxed structure and ground state", "method": {"name": "PBE+D3", "program": "dft", "in_general": "The crystal is relaxed with density functional theory in a plane-wave PAW code, using PBE+D3, with spin. That is PBE, a GGA functional, with the D3(BJ) correction for dispersion forces. DFT starts from a learned potential's guess (PET-MAD or PET-OMat) where that lies near the starting structure, and from the starting structure too where the guess goes far. A few collinear magnetic orders are tried wherever a moment survives, and the relaxation keeps the starting symmetry unless such an order lowers it. All this is at 0 K, for perfectly ordered crystals, without zero-point energy, spin–orbit coupling or a Hubbard U."}, "values": {"volume_Å3_per_atom": 22.3, "density_g_per_cm3": 4.04, "formation_energy_eV_per_atom": -0.719, "band_gap_eV": 2.23, "least_direct_gap_eV": 2.23, "magnetic_order": "none"}, "structure": {"cell": {"a": 5.529, "c": 10.213}, "sites": [["Cd", "2a", 0, 0, 0], ["Ga", "2b", 0, 0, 0.5], ["Ga", "2c", 0, 0.5, 0.25], ["S", "8g", 0.2269, 0.2355, 0.6383]], "relaxed_in": "PBE+D3", "starting_structure": "a measured one from the Crystallography Open Database", "before_relaxation": {"space_group": "I-4", "cell": {"a": 5.576, "c": 10.074}, "sites": [["Cd", "2a", 0, 0, 0], ["Ga", "2b", 0, 0, 0.5], ["Ga", "2c", 0, 0.5, 0.25], ["S", "8g", 0.23, 0.24, 0.64]]}}, "measured": ["Measured at an unlisted temperature: a = 5.576 Å and c = 10.074 Å (Hahn et al., Zeitschrift für anorganische und allgemeine Chemie 279, 241, 1955; COD 1537372). The relaxed volume is 0.3% smaller. In the measured cell, the relaxed fractional coordinates put every atom within 0.04 Å of its measured place."], "notes_on_the_results": {"notes": ["Relaxed CdGa₂S₄: space group I-4, 7 atoms in the primitive cell, 22.30 Å³ per atom, 4.04 g/cm³", "Neighbours: Cd has 4 S at 2.53 Å [CdS₄ tetrahedron]. Ga1 has 4 S at 2.29 Å [GaS₄ tetrahedron, angles 104 to 112°]. Ga2 has 4 S at 2.30 Å [GaS₄ tetrahedron, angles 104 to 120°]. S has 2 Ga at 2.29 and 2.30 Å (110° apart) and 1 Cd at 2.53 Å. The shortest Cd–Ga distance is 3.76 Å and Ga–Ga 3.76 Å.", "Formation energy: −0.719 eV per atom, from hcp Cd (space group P6_3/mmc), α-Ga (space group Cmce) and orthorhombic S₈ (space group Fddd).", "Magnetism: no moments survive from a start with parallel spins.", "Band gap (PBE+D3): 2.23 eV, direct, at Γ."]}, "run_times": {"this_calculation": ["PBE+D3 single point, 2 runs (7 atoms): 6 s (4×4×4 k-mesh, spin-polarised) and 6 s (245 k-points) on 4 vCPUs (AMD EPYC).", "PBE+D3 relaxation (7 atoms, 4×4×4 k-mesh, 5 steps): 7 s on 4 vCPUs (AMD EPYC).", "PBE+D3 single point with band energies, 2 runs (7 atoms, 4×4×4 k-mesh): 5 s (bands at 18 k-points) and 12 s (bands at 80 k-points) on 4 vCPUs (AMD EPYC).", "s-dftd3, D3 dispersion energies at several volumes (7 atoms): 1 s on 4 vCPUs (Intel Xeon).", "Together these used 2.5 vCPU-minutes."]}}